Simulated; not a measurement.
{"formula": "Mg2Ru5GaP2", "space_group": "P4/mbm", "property": "electric field gradients and quadrupole couplings", "method": {"name": "r²SCAN", "program": "dft", "known_error": "In our tests on 74 crystals, 83 quadrupole couplings of various elements lay typically 10% from the measured ones, and within 25% four times in five, though small ones can be far off."}, "notes": ["The gradients are for atoms at rest. Vzz is the tensor's principal value of largest size. A coupling is the size of eQVzz/h, for the isotope's tabulated quadrupole moment Q (Stone, IAEA, INDC(NDS)-0833, 2021). A site's number counts its element's sites in the structure's order."], "caution": "Some of these results are doubtful; see the notes after them.", "structure": {"cell": {"a": 9.658, "c": 3.054}, "sites": [["Mg", "4g", 0.1722, 0.6722, 0], ["Ru", "2c", 0, 0.5, 0.5], ["Ru", "8j", 0.0726, 0.2061, 0.5], ["Ga", "2a", 0, 0, 0], ["P", "4g", 0.369, 0.869, 0]], "relaxed_in": "r²SCAN", "starting_structure": "a calculated one from the Alexandria database"}, "values": {"sites": {"Mg": {"Vzz_1e21_V_per_m2": 0.65, "asymmetry": 0.22, "isotope": "25Mg", "quadrupole_coupling_size_MHz": 3.12, "highest_NQR_line_MHz": 0.928}, "Ru1": {"Vzz_1e21_V_per_m2": 4.0, "asymmetry": 0.59, "isotope": "101Ru", "quadrupole_coupling_size_MHz": 44.4, "highest_NQR_line_MHz": 12.6}, "Ru2": {"Vzz_1e21_V_per_m2": -2.11, "asymmetry": 0.6, "isotope": "101Ru", "quadrupole_coupling_size_MHz": 23.5, "highest_NQR_line_MHz": 6.64}, "Ga": {"Vzz_1e21_V_per_m2": 4.67, "asymmetry": 0.0, "Vzz_axis": "along c", "isotope": "69Ga", "quadrupole_coupling_size_MHz": 19.3, "highest_NQR_line_MHz": 9.64}, "P": {"Vzz_1e21_V_per_m2": 1.72, "asymmetry": 0.39}}}, "ground_state": {"method": "r²SCAN", "program": "dft", "energy_above_hull_meV_per_atom": 0, "magnetic_order": "none"}, "notes_on_the_results": {"notes": ["By Löwdin's projections, Ga's p orbital along the axis of Vzz holds 0.70 electrons, and the two across it 0.88 each on average. These counts move charge from anions to cations, so they compare only between sites with like neighbours, and to about 0.03 electron. In our tests an imbalance of under 0.2 electron followed the gradient poorly.", "At Mg, Ru1, Ru2 and P, a coarser mesh of k-points may change the gradient by up to a quarter, or by 0.04 × 10²¹ V/m² where it is small."]}, "run_times": {"this_property": ["r²SCAN single point with electric field gradients, 2 runs (20 atoms): 16 s (324 k-points) and 22 s (650 k-points) on 16 vCPUs (AMD EPYC).", "r²SCAN single point (20 atoms, 324 k-points): 23 s on 16 vCPUs (AMD EPYC).", "Together these used 16 vCPU-minutes."]}}